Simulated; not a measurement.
{"formula": "Pd5AuGa6", "space_group": "Cmmm", "property": "optical response and colour of a metal", "method": {"name": "r²SCAN", "program": "dft", "known_error": "In our tests on 21 metals, its reflectance near 633 nm missed the measured one by 4 percentage points in the median, but by 19 to 28 in copper, TiN and AuAl₂, and in an earlier test by 38 in VN."}, "notes": ["The spectrum is that of independent particles, without local fields or spin–orbit coupling. The free electrons' damping isn't calculated, but taken as 0.1 eV. The transitions between bands are smeared by 0.1 eV, and their lifetimes, which would smooth peaks and dips, are left out.", "A reflectance is a flat surface's at normal incidence, and the colour is that of its mirror reflection in daylight. They and ε are means over polarisations. The film is free-standing and has that mean ε, and the sunlight is AM1.5G. The sphere is far smaller than the wavelength, and a value for a range is a mean over photon energy.", "The lowest plasmon is taken as the first energy at which ε₁ rises through zero with an ε₂ under 2, or under 5 if that zero is sharp. The strongest peak of energy loss can lie far higher. Over 8 eV ε₁ often grazes zero, so the plasmon can be many eV wide, and another zero could have counted. Its energy hasn't been tested against measurement."], "structure": {"cell": {"a": 4.376, "b": 13.254, "c": 6.177}, "sites": [["Pd", "2a", 0, 0, 0], ["Pd", "4i", 0, 0.3388, 0], ["Pd", "4j", 0, 0.3304, 0.5], ["Au", "2d", 0, 0, 0.5], ["Ga", "4l", 0, 0.5, 0.2461], ["Ga", "8n", 0, 0.1708, 0.2442]], "relaxed_in": "r²SCAN", "starting_structure": "a calculated one from the Alexandria database"}, "values": {"unscreened_plasma_energy_of_free_electrons_eV": 6.94, "least_unscreened_plasma_energy_over_polarisations_eV": 6.68, "polarisation_of_plasmon_and_onset": "none, as they are those of the mean ε", "lowest_plasmon_eV": 13.09, "interband_onset_eV": null, "reflectance_percent": {"450 nm": 52, "550 nm": 60, "633 nm": 63, "650 nm": 64}, "permittivity_at_633_nm": {"ε1": -8.5, "ε2": 14}, "interband_ε2": {"0.5 eV": 36, "0.75 eV": 29, "1 eV": 26, "1.25 eV": 22, "1.5 eV": 14, "2 eV": 13, "3 eV": 9.2, "5 eV": 8.0}, "plasmonic_quality_−ε1/ε2_at_633_nm": 0.61, "colour_CIELAB": {"L*": 82, "a*": 0, "b*": 7, "C*": 7}, "sunlight_absorbed_by_an_opaque_piece_percent": 30, "daylight_through_a_10_nm_film_percent": 32, "width_of_hyperbolic_range_eV": 0.0, "absorption_of_a_small_sphere_in_water_um2_per_um3": {"400 to 700 nm": 23, "700 to 1350 nm": 4.1}, "mean_interband_ε2_from_800_to_2500_nm": 24}, "ground_state": {"method": "r²SCAN", "program": "dft", "energy_above_hull_meV_per_atom": 115, "magnetic_order": "none"}, "notes_on_the_results": {"notes": ["The free electrons' plasma energy is 6.94 eV (7.2 along a, 6.7 along b and 7.0 along c). The mean ε₁ first rises through zero at 3.81 eV, but with an ε₂ of 6.6 that is too damped to count as a plasmon. The lowest zero that is sharp, or has little loss, is the plasmon at 13.09 eV.", "Up to 8 eV, the mean ε₂ of the transitions between bands has a local peak of 8.3 at 5.5 eV. It is already over 1 at 0.3 eV, the lowest energy that is looked at, so no onset is given. A clear window, in which it stays under 1 just above the plasmon, is looked for only where the plasmon lies under 5 eV.", "The absorption of a small sphere of it in water has no strong, clear peak between 0.5 and 5 eV, but rises to 47 μm² per μm³ by 5 eV. The sphere's plasmon needs ε₁ near −3.5 and a small ε₂.", "From 3.78 eV to 3.84 eV, ε₁ is negative for one polarisation and positive for another. But to count as hyperbolic it has to be larger in size than ε₂ in both, and no such range is 0.05 eV wide. Within that stretch it comes nearest at 3.81 eV, where ε is 0.05 + 7.0i along a, −0.18 + 6.5i along b and 0.17 + 6.5i along c.", "The remaining notes are on the crystal's structure and ground state.", "The crystal's relaxation began in space group C2/m with 12 atoms in the primitive cell, and ended within 0.03 Å of the higher symmetry of space group Cmmm."]}, "run_times": {"this_property": ["r²SCAN single point with independent-particle optics (12 atoms, 320 k-points, 80-point k-mesh for the optics, 176 bands, k·p interpolation between the k-points): 3.1 min on 4 vCPUs (AMD EPYC)."]}}